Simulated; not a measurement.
{"formula": "CsNF6", "space_group": "R-3m", "property": "effective masses", "method": {"name": "r²SCAN without spin–orbit coupling or phonons, as the bare bands' conductivity masses, averaged over each edge's carriers at 300 K", "program": "The DFT code and BoltzTraP2 26.3.1"}, "notes": ["A carrier's mass is the harmonic mean over directions.", "The distance to the next band is the least at one k-point, among the states within 0.1 eV of the edge.", "Coordinates of k are in the reciprocal axes of the conventional cell.", "The remaining notes are on the crystal's structure and ground state.", "The gap of a halide in r²SCAN is typically 25 to 35% too narrow, by our tests."], "caution": "Some of these results are doubtful; see the notes after them.", "values": {"electron_mass_mₑ": 2.0, "electron_masses_by_direction_mₑ": {"in the ab plane": 2.1, "along c": 1.9}, "electron_density_of_states_mass_mₑ": 1.9, "effective_density_of_conduction_states_at_300_K_per_cm3": 6.6e+19, "conduction_bottom_at": "Γ", "distance_to_the_next_conduction_band_eV": 3.76, "hole_mass_mₑ": 9.5, "hole_masses_by_direction_mₑ": {"in the ab plane": 13, "along c": 6.2}, "hole_density_of_states_mass_mₑ": 15, "effective_density_of_valence_states_at_300_K_per_cm3": 1.5e+21, "valence_top_at": "zone-boundary point k = (0, 0, 1.5)", "distance_to_the_next_valence_band_eV": 0.0}, "structure": {"cell": {"a": 5.691, "c": 13.694}, "sites": [["Cs", "3a", 0, 0, 0], ["N", "3b", 0, 0, 0.5], ["F", "18h", 0.1297, 0.8703, 0.4342]], "relaxed_in": "r²SCAN", "starting_structure": "a calculated one, made by putting other elements into a structure from the Materials Project or the Crystallography Open Database and relaxing it with the learned potential PET-OMat"}, "ground_state": {"method": "r²SCAN", "program": "dft", "energy_above_hull_meV_per_atom": 235, "magnetic_order": "none"}, "notes_on_the_results": {"notes": ["Two bands meet at the valence top, to within 5 meV.", "The gap of these bands, 2.62 eV, is well under HSE06's with spin–orbit coupling, 4.52, so their edges may be other states than the real ones, or have other shapes."], "on_the_method": {"known_error": "We have no test on bands as narrow as its holes', whose masses depend strongly on the functional, and whose real carriers often hop as small polarons."}}, "run_times": {"this_property": ["r²SCAN single point with band energies, 3 runs (8 atoms, 4×4×4 k-mesh): from 4 s (bands at 49 k-points) to 11 s (bands at 205 k-points) on 4 vCPUs (AMD EPYC), summing to 20 s.", "r²SCAN single point with band energies, 2 runs (8 atoms, 4×4×4 k-mesh, bands at 320 k-points): 7 s each on 16 vCPUs (AMD EPYC).", "BoltzTraP2, band interpolation and Boltzmann transport (8 atoms, 4 bands, 225 irreducible k-points): 6 s on 4 vCPUs (AMD EPYC).", "Together these used 5.5 vCPU-minutes."]}}